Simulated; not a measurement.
{"formula": "CsCo2PuCl8", "space_group": "R32", "property": "magnetic ground state among collinear orders", "method": {"name": "r²SCAN+U (U = 2.3 eV on Co and 1 eV on Pu)", "program": "dft", "known_error": "On oxides and halides with a U in our tests, it told rightly whether a magnet has a net moment or is an antiferromagnet in 158 of 184, missed measured ordered moments by 0.3 μB on average, and gave an order to 10 of 11 that really have none."}, "notes": ["The moments are spins alone, and a site's is that within a sphere whose radius is about 0.4 of its atom's shortest bond.", "A label such as Cl1 counts that element's sites, in the structure's order.", "The values with spin–orbit coupling rest on a further run, with no atom moved and the spins started along c. All the others leave it out. A small change in an actinide's spin doesn't show that the coupling matters little.", "The moments on plutonium are the spins alone, without the orbital moment, which opposes the spin and is usually as large or larger. The real moments on plutonium, and their order, may be quite different, or they may vanish. With five 5f electrons plutonium's real moment is about 1 μB at most, and with six it is zero, so a larger spin here doesn't mean a larger real moment.", "In our tests on five chlorides and bromides, the gap in r²SCAN with a U was up to 1.5 eV too narrow.", "With spin–orbit coupling a gap in r²SCAN+U is usually too narrow, so it needn't be nearer the real one than the gap without."], "caution": "Some of these results are doubtful; see the notes after them.", "values": {"magnetic_order": "ferrimagnetic", "kind_of_order_is_decided_in_this_method": false, "net_moment_μB_per_formula_unit": 1.0, "magnetisation_T": 0.033, "site_moments_μB": {"Co": 2.56, "Pu": -4.72, "Cl1": 0.06, "Cl2": 0.05}, "with_spin_orbit": {"sizes_of_spin_moments_μB": {"Co": 2.55, "Pu": 4.58}, "net_spin_moment_μB_per_formula_unit": 1.12}, "without_it_on_the_same_k_points": {"sizes_of_spin_moments_μB": {"Co": 2.56, "Pu": 4.72}, "net_spin_moment_μB_per_formula_unit": 1.0}, "list_of_orders": [{"order": "the ground state's order (spins opposed in all of the Co–Pu pairs at 4.51 Å and none of the Co–Co pairs at 6.11 Å)", "energy_meV_per_magnetic_atom": -4.8}, {"order": "spins opposed in all of the Co–Pu pairs at 4.51 Å and all of the Co–Co pairs at 6.11 Å", "energy_meV_per_magnetic_atom": -4.7}, {"order": "spins opposed in 2/3 of the Co–Pu pairs at 4.51 Å and 1/3 of the Co–Co pairs at 6.11 Å", "energy_meV_per_magnetic_atom": -3.4}, {"order": "parallel spins", "energy_meV_per_magnetic_atom": 0}]}, "structure": {"cell": {"a": 6.42, "c": 30}, "sites": [["Cs", "3a", 0, 0, 0], ["Co", "6c", 0, 0, 0.2523], ["Pu", "3b", 0, 0, 0.5], ["Cl", "6c", 0, 0, 0.3257], ["Cl", "18f", 0.0051, 0.3365, 0.1076]], "relaxed_in": "r²SCAN+U (U = 2.3 eV on Co and 1 eV on Pu)", "starting_structure": "a calculated one from the Alexandria database"}, "ground_state": {"method": "r²SCAN+U", "program": "dft", "energy_above_hull_meV_per_atom": 74}, "notes_on_the_results": {"notes": ["By their coarse meshes of k-points, the list's energies can be several meV off.", "The magnetic order is undecided, since the lowest states are too close to rank with confidence. One of them has opposed spins and no net moment, and the values are for another. Spins are opposed in all of the Co–Pu pairs at 4.51 Å and in none of the Co–Co pairs at 6.11 Å.", "This is the lowest state found from ten collinear starts. The list's distances and energies, per Co or Pu atom, are from rougher runs with fewer k-points, on the structure relaxed from parallel spins. With the full k-points, and relaxed only where that promised a gain, this state lies 4.8 meV per Co or Pu atom below parallel spins. Relaxing this order promised next to no gain, so its structure is the one to which the parallel start relaxed. The list leaves out further states, from −3.4 up.", "The electrons with a U may settle in several states, and this is the lowest that a search found in this cell."]}}